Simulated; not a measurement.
{"formula": "FeNb2S4", "space_group": "P-3m1", "property": "magnetocrystalline anisotropy and orbital moments", "method": {"name": "r²SCAN with spin–orbit coupling, in the projected form, by second variation, summed by tetrahedra", "program": "dft", "known_error": "On 20 ferromagnetic metals in our tests, given their measured structures and orders, it had the measured easy direction for 16 and the anisotropy constant within a factor of two for 10, but another order can reverse its sign. r²SCAN has no unique form for spins that can tilt. On 60 random magnets with small cells, in the DFT code but with smearing, older PAW data and coarser k-meshes, the spin–orbit part in its multicollinear form, which we trust less, differed from the projected form's by a median of 21%, and had the other sign for 6. In the projected form, second variation came within 10% of self-consistent runs for 56 of the 58 of those that had both."}, "notes": ["These values belong to the calculated collinear order, which may well not be the real one, and another order would have others.", "The anisotropy is for 0 K, and includes the dipolar energy. We haven't tested the orbital moments against measurements.", "An element's sites are numbered as they come in the structure.", "The remaining notes are on the crystal's structure and ground state.", "Without a U, r²SCAN+rVV10 can turn an insulating sulfide or selenide with moments into a metal, as r²SCAN did GaV₄S₈ in our tests, though most such metals had no gap in HSE06 either.", "r²SCAN+rVV10 can give a metal moments that are too large, or that the real one lacks, and can choose the wrong order.", "r²SCAN puts the magnetic metals Cr, Fe and Co too low in energy beside many of their compounds, so this crystal's energy above the hull may be too high."], "caution": "The crystal's structure or ground state is in some doubt; see the notes after the results.", "structure": {"cell": {"a": 3.334, "c": 12.243}, "sites": [["Fe", "1a", 0, 0, 0], ["Nb", "2c", 0, 0, 0.2561], ["S", "2d", "1/3", "2/3", 0.1237], ["S", "2d", "1/3", "2/3", 0.3818]], "relaxed_in": "r²SCAN+rVV10", "starting_structure": "a calculated one from the Alexandria database"}, "values": {"anisotropy_constant_MJ_per_m3": 0.43, "anisotropy_energy_meV_per_magnetic_atom": 0.31, "easy_axis": "c", "direction_is_clear_of_the_k_point_error": true, "orbital_moments_μB": {"spins along c": {"Fe": 0.08, "Nb": -0.002}, "spins along a": {"Fe": 0.062, "Nb": 0.001}}}, "ground_state": {"method": "r²SCAN+rVV10", "program": "dft", "energy_above_hull_meV_per_atom": 80, "magnetic_order": "antiferromagnetic"}, "notes_on_the_results": {"notes": ["In the calculated order, spins are parallel out to 12.02 Å, and opposed in all of the Fe–Fe pairs at 12.24 Å and in all at 12.69 Å. The real crystal's pattern can be another.", "Spin–orbit coupling is added to the collinear state by second variation. In r²SCAN the spin moments within atomic spheres are Fe ±3.12, Nb ±0.04, S1 ±0.09 μB.", "The easy axis is c. Spins at right angles to it, along a, cost 0.315 meV per magnetic atom more, so K = 0.43 MJ/m³, to within about 0.07 from the k-points and how they are summed.", "In meV per magnetic atom, the energy along a less that along c is made of +0.43 from spin–orbit coupling in second variation with smearing, +0.01 from removing the smearing and −0.12 from the dipolar fields between the atoms (without a sample's shape). Half the change in each element's spin–orbit energy is Fe +0.21, Nb +0.24, S −0.02. That splits what two elements cause together equally between them, and would add up to the first part if second order were exact.", "Orbital moments are means over a site's atoms, projected on orthogonalised (Löwdin) atomic orbitals, in second variation, and positive where parallel to the atom's spin.", "The dipolar part is summed over the spin density of the run without spin–orbit coupling. It leaves out each atom's field on itself, taking an atom to be all the points that lie nearest to it.", "In its projected form, r²SCAN sees the spin density only along the direction that is being tested, so a tilt of the spins away from that direction has no exchange field.", "The finest k-mesh has 1,800 points. The directions' energies are summed on it by tetrahedra, which have no smearing but converge more slowly with the k-mesh. The density, the spin and orbital moments and the elements' shares have a Gaussian smearing of 0.1 eV. The PAW data and the cutoff, of 561 eV, are the defaults of the DFT code.", "The remaining notes are on the crystal's structure and ground state.", "Learned potentials relaxed some other structures of this formula and put them higher, and DFT didn't calculate them, so one may still be lower."]}, "run_times": {"this_property": ["r²SCAN single point (14 atoms, 225 k-points, spin-polarised): 29 s on 4 vCPUs (Intel Xeon).", "NumPy and SciPy, dipolar sum over the spin density: 12 s on 4 vCPUs (Intel Xeon).", "r²SCAN single point with force-theorem magnetic anisotropy, continued from the converged state (14 atoms, 225 k-points, 1,800-point k-mesh for the non-self-consistent bands, spin-polarised): 5.5 min on 4 vCPUs (Intel Xeon).", "Together these used 25 vCPU-minutes."]}}